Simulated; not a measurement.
{"formula": "Hf0.5Zr0.5N", "space_group": "Fm-3m", "property": "random alloy", "of": {"alloy": "Hf1-xZrxN", "x": 0.5}, "method": {"name": "r²SCAN on a special quasirandom cell of 60 atoms, at 0 K and without the entropy of mixing", "program": "The DFT code, and icet 4.0 for the arrangement", "known_error": "We have no test on such alloys, and in our tests on six alloys of two metals, the mixing energy missed the measured or fitted one by 17 meV per atom on average, and by 48 in Cu–Au."}, "notes": ["Neither end member was found to have moments, and the cell was calculated without spin.", "The distances are means over each shared site's 6 nearest atoms.", "The formation energy is relative to hcp Hf, ω-Zr (lower in r²SCAN than its usual form) and N₂ molecules."], "values": {"mixing_energy_meV_per_atom": -5.6, "interaction_parameter_eV_per_shared_site": -0.045, "formation_energy_eV_per_atom": -1.914, "density_g_per_cm3": 10.45, "volume_Å3_per_atom": 11.83, "volume_above_vegards_law_percent": 0.1, "mean_nearest_neighbour_distances_Å": {"Hf–N": 2.26, "Zr–N": 2.3}}, "structure": {"cell": {"a": 4.557}, "sites": [[{"Hf": 0.5, "Zr": 0.5}, "4a", 0, 0, 0], ["N", "4b", 0.5, 0.5, 0.5]], "relaxed_in": "r²SCAN", "starting_structure": "one between the relaxed HfN and ZrN, both begun in the structure of HfN, which is a measured one from the Crystallography Open Database"}, "ground_state": {"method": "r²SCAN", "program": "dft", "energy_above_hull_meV_per_atom": 56}, "notes_on_the_results": {"notes": ["Among measured and predicted phases the hull is of HfZrN2 (P6_3/mmc), and lies 62 meV per atom below the end members in this structure, from which the mixing energy is taken.", "The mixing energy takes the end members on the cell's own k-points, and would be −5.8 meV per atom with them on their usual meshes. In our tests on small cells of metals, the k-points left errors of up to 4 meV per atom in the mixing energy.", "The structure is the supercell's average, in HfN's symmetry, and the atoms lie up to 0.06 Å from its sites. A learned potential took the relaxation's first steps, and DFT finished it.", "The crystal lies 56 meV per atom above another structure of this formula, one from Alexandria in space group P6_3/mmc. That structure has a formation energy of −1.970 eV per atom and 11.9 Å³ per atom, and is listed with 8 atoms in its primitive cell. On its own mesh of k-points, that structure's gap is zero in r²SCAN.", "The HfN on the hull lies 39 meV per atom below a measured form, which is in space group Fm-3m (COD 1539063)."]}, "run_times": {"this_property": ["r²SCAN single point, 10 runs (2 atoms): from 1 s (13×13×13 k-mesh, light settings) to 12 s (4,500 k-points) on 4 vCPUs, summing to 47 s.", "r²SCAN single point (60 atoms, 150 k-points): 5.5 min on 16 vCPUs (AMD EPYC).", "r²SCAN relaxation, 4 runs (2 atoms): from 4 s (15×15×15 k-mesh, 4 steps) to 23 s (21×21×21 k-mesh, 2 steps) on 4 vCPUs, summing to 43 s.", "r²SCAN relaxation (60 atoms, 4×4×4 k-mesh, 4 steps): 14 min on 16 vCPUs (AMD EPYC).", "r²SCAN single point with band energies, 2 runs (2 atoms, 12×12×12 k-mesh): 4 s (bands at 256 k-points) and 5 s (bands at 298 k-points) on 4 vCPUs (Intel Xeon).", "r²SCAN single point with density of states (2 atoms, 18×18×18 k-mesh): 4 s on 4 vCPUs (Intel Xeon).", "r²SCAN+SOC single point with density of states (2 atoms, 18×18×18 k-mesh): 47 s on 4 vCPUs (Intel Xeon).", "The learned potential PET-MAD, first guess at the structure, which DFT may not use (2 atoms): 13 s on 4 vCPUs (Intel Xeon).", "The learned potential PET-MAD, relaxations of the shaken end members, with the choice of their supercell (60 atoms): 28 s on 4 vCPUs (Intel Xeon).", "icet and the learned potential PET-MAD, search for a special quasirandom structure, and its relaxation to start DFT from (60 atoms): 24 s on 4 vCPUs (Intel Xeon).", "Together these used 5.4 vCPU-hours.", "Of these, the runs added for a random alloy's supercell used 5.4 vCPU-hours.", "Its runs, timed or not, include those on its pure end members."]}}